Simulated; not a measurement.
{"formula": "GdTa3O9", "space_group": "P2_1/m", "property": "relaxed structure and formation energy", "method": {"name": "r²SCAN", "program": "dft", "known_error": "On oxides and halides in our tests, it missed measured formation enthalpies by 0.07 eV per atom and volumes by 1% on average. Its competing phases and elements may have used any of our builds. Put on one zero, their energies agreed within 0.13 meV per atom in nine of ten, but about one magnetic run in fifty ended in another state."}, "notes": ["The values with spin–orbit coupling rest on a further run, with no atom moved and the spins started along c. All the others leave it out.", "The hull is built from a list of measured and predicted phases of these elements, in the same method. Most of those were relaxed by a learned potential and then loosely by DFT, which in a few left the potential's cell as it was.", "In our tests the cohesive energies of 22 transition metals missed by 0.4 eV per atom on average, and a compound carries its elements' errors in proportion.", "A label such as Ta1 counts that element's sites, in the structure's order.", "The formation energy is relative to ferromagnetic hcp Gd, bcc Ta and O₂ molecules.", "The relaxed crystal is itself among the listed phases, one from the Materials Project.", "In a wide-gap oxide of Ti, V, Nb, Ta, Mo or W, the gap in r²SCAN is typically 0 to 15% below the measured edge of absorption, by our tests.", "r²SCAN can choose the wrong magnetic order, or give one to a crystal that really has none."], "caution": "Some of these results are doubtful; see the notes after them.", "structure": {"cell": {"a": 5.313, "b": 7.485, "c": 8.223, "beta": 92.44}, "sites": [["Gd", "2e", 0.0338, 0.25, 0.4349], ["Ta", "2a", 0, 0, 0], ["Ta", "4f", 0.4729, 0.0074, 0.6984], ["O", "2e", 0.0947, 0.25, 0.9807], ["O", "2e", 0.3422, 0.25, 0.657], ["O", "2e", 0.4295, 0.25, 0.3122], ["O", "4f", 0.1506, 0.5613, 0.7855], ["O", "4f", 0.2616, 0.5409, 0.467], ["O", "4f", 0.3226, 0.5536, 0.1204]], "relaxed_in": "r²SCAN", "before_relaxation": {"source": "a calculated one from the Materials Project", "space_group": "P2_1/m", "cell": {"a": 5.317, "b": 7.491, "c": 8.229, "beta": 92.43}, "sites": [["Gd", "2e", 0.0336, 0.25, 0.4349], ["Ta", "2a", 0, 0, 0], ["Ta", "4f", 0.4728, 0.0074, 0.6985], ["O", "2e", 0.0955, 0.25, 0.9803], ["O", "2e", 0.3415, 0.25, 0.6567], ["O", "2e", 0.4299, 0.25, 0.3124], ["O", "4f", 0.1497, 0.5616, 0.7852], ["O", "4f", 0.2613, 0.5408, 0.4668], ["O", "4f", 0.323, 0.5539, 0.1198]]}}, "values": {"formation_energy_eV_per_atom": -3.294, "energy_above_hull_meV_per_atom": 0, "cohesive_energy_eV_per_atom": 7.41, "band_gap_eV": 3.85, "gap_is_direct": false, "least_direct_gap_eV": 4.02, "density_g_per_cm3": 8.58, "volume_Å3_per_atom": 12.57, "magnetic_order": "antiferromagnetic", "kind_of_order_is_decided_in_this_method": false, "net_moment_μB_per_formula_unit": 0.0, "formation_energy_with_spin_orbit_eV_per_atom": -3.29, "band_gap_with_spin_orbit_eV": 3.81, "dimensions_of_bonding": 3, "is_polar": false, "nearest_neighbours_Å": {"Ta–O": 1.84, "Gd–O": 2.37}, "neighbours": {"Gd": "8 O at 2.37 to 2.50 Å [1 more O at 3.32 Å]", "Ta1 and Ta2": "6 O at 1.84 to 2.20 Å [TaO₆ octahedron, uneven bonds, angles 77 to 104°]", "O1 and O6": "2 Ta at 1.84 to 1.98 Å (147 to 148° apart)", "O2, O3 and O4": "2 Ta at 1.95 to 2.02 Å (130 to 149° apart) and 1 Gd at 2.37 to 2.47 Å", "O5": "2 Ta at 2.02 and 2.20 Å and 2 Gd at 2.38 and 2.50 Å"}, "shortest_distances_of_other_pairs_Å": {"Ta–Ta": 3.29, "Gd–Ta": 3.45, "Gd–Gd": 3.91}, "lowest_mixture_of_other_formulas": [{"formula": "GdTa7O19", "space_group": "P-6c2", "share_of_atoms": 0.692, "formation_energy_eV_per_atom": -3.196, "structure_is_from": "the Materials Project"}, {"formula": "GdTaO4", "space_group": "P2/c", "share_of_atoms": 0.308, "formation_energy_eV_per_atom": -3.512, "structure_is_from": "the Materials Project"}], "energy_above_that_mixture_meV_per_atom": -1}, "notes_on_the_results": {"notes": ["A learned potential took the relaxation's first steps, and DFT finished it. Its relaxation looked for no distortion of lower symmetry, except any that an order of spins or orbitals brings. A separate calculation of its harmonic phonons, in the same method, gave an imaginary mode. That may mean that the crystal would distort at 0 K, but in a metal or a magnet it can also be only an error of that calculation. These values are for the structure as given.", "The lowest orders that were compared lie within 1 meV per magnetic atom of each other, so in this method the crystal would order only below about 10 K, if at all, unless other pairs of spins couple more strongly.", "Through its 8 O, Gd shares edges with 2 Gd and 6 Ta, and corners with 4 Ta. Through its 6 O, Ta1 shares corners with 2 Gd and 6 Ta (Ta–O–Ta 130 to 148°). Through its 6 O, Ta2 shares edges with 3 Gd and 1 Ta, and corners with 1 Gd and 4 Ta (Ta–O–Ta 130 to 149°).", "Learned potentials relaxed some other structures of this formula and put them higher, and DFT didn't calculate them, so one may still be lower. The nearest are in space groups Pnma and C2/m, and are estimated to lie about 10 and 15 meV per atom higher.", "The magnetic order is undecided, since the lowest states are too close to rank with confidence.", "The band gap is indirect, from a point near k = (0.17, 0.38, −0.15) to the zone-boundary point k = (0, 0, 0.5). The least direct gap lies at Γ. Here k is in the reciprocal axes of the conventional cell."]}, "run_times": {"relaxation_and_ground_state": ["The learned potential PET-OMat, first guess at the structure, which DFT may not use (26 atoms): 10 s on 4 vCPUs (AMD EPYC).", "r²SCAN single point, 15 runs (spin-polarised): from 8 s (26 atoms, 32 k-points, light settings) to 42 s (26 atoms, 126 k-points) on 16 vCPUs (AMD EPYC), summing to 4.4 min.", "r²SCAN relaxation (26 atoms, 36 k-points, spin-polarised, 6 steps): 20 s on 16 vCPUs (AMD EPYC).", "r²SCAN single point with band energies, 3 runs (26 atoms, 126 k-points, spin-polarised): from 39 s (bands at 25 k-points) to 72 s (bands at 74 k-points) on 16 vCPUs (AMD EPYC), summing to 2.5 min.", "r²SCAN single point with band energies (26 atoms, 24 k-points, bands at 12 k-points, spin-polarised): 42 s on 4 vCPUs (Intel Xeon 6975P-C).", "r²SCAN+SOC single point with band energies (26 atoms, 24 k-points, bands at 12 k-points): 2.4 min on 16 vCPUs (AMD EPYC).", "Together these used 2.6 vCPU-hours."]}}